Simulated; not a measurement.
{"property": "capture of carriers at a defect's level", "host": "α-quartz SiO₂", "formula": "SiO2", "space_group": "P3_221", "defect": "B on a site of Si next to an interstitial F", "symbol": "B_Si–F_i", "level": "(0/-1)", "series": ["Capture at the levels of B_Si–F_i in α-quartz SiO₂", "Capture at the (0/-1) level of B_Si in α-quartz SiO₂, alone and with a neighbouring defect", "Capture at the (0/-1) level of F_i in α-quartz SiO₂, alone and with a neighbouring defect"], "method": "Every value is calculated by DFT, and not measured, in our plane-wave PAW DFT code. Each is under its method's name: the screened hybrid HSE06; DD-r²SCAN, which is r²SCAN with a share of 1/ε∞ = 0.417 of unscreened exact exchange; the middle-range hybrid HISS; or plain r²SCAN, whose gap is too narrow. The cell has 144 sites, on r²SCAN's lattice, with one mean-value k-point and smooth cutoffs centred on 510 eV (HSE06 and HISS) and 570 eV (DD-r²SCAN and r²SCAN). Each charge's start came from a search of many sites, shapes and spins in r²SCAN and HSE06, on an earlier build. HSE06 relaxed those starts. To find two states that a downhill path joins, one charge's structure is then given the other charge and relaxed. Each method relaxed both states at those spins, and followed each along the line through the minima, with closed shells kept unpolarised. Lower electronic states were searched for at both minima's structures, and not at the other points. The points take a looser SCF tolerance than the default, which moved a test's energy by under 0.2 meV. Where the carrier leaves its orbital on the defect, the difference of the two curves is extended as a straight line. Levels have Kumagai and Oba's correction (Phys. Rev. B 89, 195205), and count from that method's own band edges. The ions beyond the cell are added, as a second vibration that a point charge displaces, to the relaxation energies, Huang–Rhys factors, light, barriers and cross-sections. Cross-sections follow Alkauskas, Yan and Van de Walle (Phys. Rev. B 90, 075202), on each method's anharmonic curves. All take HSE06's electron–phonon coupling with the bands within 26 meV of the edge, uncorrected for the cell's charge, and a point charge's Sommerfeld factor at HSE06's harmonic mean mass. That analysis is by our own code. There is no spin–orbit coupling, dispersion term, vibrational entropy or narrowing of the gap by vibrations.", "lab_check": {"result": "This kind missed most of the marks that were set before it was compared with measurements. Only its levels passed. The figures are HSE06's, mostly for Si, Ge and GaN, and no gate oxide or silicon nitride was checked.", "levels": "Passed in HSE06 and DD-r²SCAN, and missed in the other two. 55 of 57 were found, and missed by 0.13 eV on average (10% of the gap), and by up to 0.67. DD-r²SCAN's missed by 0.13, HISS's by 0.18 and r²SCAN's by 0.28. Differences within a host missed by 0.14 eV, which is 90% of their mean size, though those over 0.2 eV had the right sign in 93% of pairs. The only three in oxides (Ga₂O₃ and ZnO) were all about 0.4 eV too shallow (34 to 71% of their depth). HSE06's gaps of GaN and AlN are 8% too narrow, and the other hybrids' 5 to 16% too wide. Oxides' gaps may be further off.", "relaxation_energies": "Missed. 20 were too large by 0.17 eV on average (53% of the measured mean), as an offset and not a factor, and the other hybrids' were larger still. In GaN about 0.07 eV of that comes from how the measured ones are defined. Changes within a host were good to 28%, and those over 0.1 eV had the right sign in 96% of pairs. Ten phonon energies were 37% too low, largely as they leave out the ions beyond the cell.", "light": "Missed. All 16 energies were too low, by 0.45 eV on average (17%; DD-r²SCAN's missed by 12% and HISS's by 11%) and by up to 1.3 in ZnO, though changes over 0.2 eV within a host all had the right sign. Ten widths in GaN were within 11% on average, but their order was unreliable.", "cross_sections": "Missed badly. 30 of 44 got a value. The 16 that release under three times their relaxation energy were off by a median factor of 10, and by up to 10⁵. The other 14 were off by a median factor of about 6,000, and by up to 10¹⁰ or more, nearly all too low, as were all 7 at attractive centres.", "barriers": "Missed. The cross-sections' own had a value for only 11, which missed by 0.02 eV on average, or as much as their size. Of the 16 classical barriers on the curves, 8 were under 0.1 eV, and the rest were 0.12 to 2.3 eV. So a high barrier or a small cross-section here doesn't show that the real capture is slow."}, "known_error": "A random sample, of 69 levels of 25 defects, was repeated in HSE06 in a cell about twice as large, at one k-point. In gaps over 2 eV the levels moved by 0.3% of the gap on average, the relaxation energies by 1.5% of their mean and the barriers by 5% of theirs. In narrower gaps those were 1.3%, 7% and 27%, the last mostly in a few cases. Cross-sections typically moved under twofold, but at worst by over 10⁵ (in Ge). By the later, fuller set of those repeats, about one in nine distances between the minima, and one in seven Huang–Rhys factors, moved by 10% or more. Searching 26 crossings in all coordinates changed their barriers by about 20% of their mean, and lowered 5 by over 0.1 eV. In a small cell, VASP's HSE06 repeated 172 sums of the two relaxation energies to 0.3% of their mean in the wider gaps, and to 0.5% in the narrower. In one more it ended in another electronic state, and was 55% higher. A barrier that rests on an extended curve is rough. Searching 61 defects again, with three times the random moves, found a lower state at 7 of their 183 stable charges (4%).", "definitions": "Q is the mass-weighted distance along the straight line from the higher charge's minimum (x = 0) to the lower's (x = 1). A charge's relaxation energy is its energy at the other's structure above its own minimum. Its phonon energy is from the cell's curvature along Q about that minimum, and its Huang–Rhys factor counts the phonons in its relaxation. A barrier on the curves is the least classical energy at which the two states meet, with the carrier at its band's edge. Tunnelling or a crossing off the line can make a real activation energy far lower, and a repulsive centre's field adds to it. Marcus's is (released − λ)²/4λ, for the mean relaxation energy λ, where the two are within twofold. A capture is inverted if it releases more than the final charge's relaxation energy. Light's energies are vertical ones, between the level and that band's edge. They're given where they lie in the gap and both charges keep the carrier on the defect, and don't show that it glows. A width is at half height, for a Gaussian. It takes one vibration along the line for all those in the cell, and so is narrower than they would give wherever soft and stiff ones both take part. A cross-section is for direct capture by many phonons alone, into one final structure, and is the coefficient over √(3kT/m), with the density-of-states mass. It leaves out capture through excited or hydrogen-like states, other vibrations, Auger capture and light, so a real one can be far larger. The carrier is taken to be in its band, though many oxides trap holes by themselves. A host's atom between the sites, with an empty site beside it, has sometimes just swung aside by about 1 Å, with its bonds whole. A small v is a vacancy.", "notes_with_values_in_HSE06_unless_they_name_another_method": ["Some of these results are doubtful; see the notes after them."], "band_gap_eV": {"HSE06": 7.82, "DD-r²SCAN": 10.58, "HISS": 8.97, "r²SCAN": 6.61}, "level_above_valence_band_eV": {"HSE06": 3.88, "DD-r²SCAN": 5.53, "HISS": 4.66, "r²SCAN": 2.83}, "distance_between_the_minima_u½Å": {"HSE06": 6.1, "DD-r²SCAN": 6.14, "HISS": 6.21, "r²SCAN": 5.95}, "longest_move_of_an_atom_Å": {"HSE06": 0.53, "DD-r²SCAN": 0.52, "HISS": 0.53, "r²SCAN": 0.51}, "part_of_each_relaxation_energy_from_ions_beyond_the_cell_eV": 0.33, "states": [{"charge": 0, "net_spin_μB": 0, "structure_in_HSE06": "One O lies between the sites, with 1 O at 1.45 Å and 1 Si at 1.63 Å. One B lies 0.69 Å from a 4-fold site of Si, with 3 O at 1.36 Å. One F lies between the sites, with 1 Si at 1.57 Å. A 2-fold site of O is empty, 1.56 Å from the O, 2.31 Å from the B and 1.05 Å from the F. Of the host's other atoms, these have drawn apart: Si–O from 1.62 to 2.45 Å.", "relaxation_energy_eV": {"HSE06": 3.57, "DD-r²SCAN": 4.14, "HISS": 4.1, "r²SCAN": 2.8}, "phonon_energy_meV": {"HSE06": 32, "DD-r²SCAN": 33, "HISS": 33, "r²SCAN": 31}, "Huang_Rhys_factor": {"HSE06": 100.0, "DD-r²SCAN": 120.0, "HISS": 120.0, "r²SCAN": 82.0}}, {"charge": -1, "net_spin_μB": 1, "structure_in_HSE06": "One O lies between the sites, with 2 Si at 1.66 to 1.84 Å and 1 O at 2.00 Å. One B lies 0.63 Å from a 4-fold site of Si, with 3 O at 1.36 to 1.37 Å. One F lies 0.92 Å from a 2-fold site of O, with 1 Si at 1.63 Å.", "relaxation_is_a_rough_one_from_an_extended_curve_in": "HSE06, DD-r²SCAN, HISS and r²SCAN", "relaxation_energy_eV": {"HSE06": 5.54, "DD-r²SCAN": 6.11, "HISS": 6.11, "r²SCAN": 5.35}, "phonon_energy_meV": {"HSE06": 43, "DD-r²SCAN": 45, "HISS": 44, "r²SCAN": 42}, "Huang_Rhys_factor": {"HSE06": 120.0, "DD-r²SCAN": 130.0, "HISS": 130.0, "r²SCAN": 120.0}}], "electron_capture": {"reaction": "B_Si–F_i(0) + e⁻ → B_Si–F_i(-1)", "centre": "neutral", "energy_released_eV": {"HSE06": 3.94, "DD-r²SCAN": 5.05, "HISS": 4.32, "r²SCAN": 3.78}, "barrier_rests_on_an_extended_curve_in": "DD-r²SCAN, HISS and r²SCAN", "barrier_on_the_curves_eV": {"DD-r²SCAN": 0.06}, "Marcus's_barrier_eV": {"HSE06": 0.02, "DD-r²SCAN": 0.0, "HISS": 0.03, "r²SCAN": 0.01}, "absorbed_light_that_frees_the_carrier_eV": {"HSE06": 7.51, "DD-r²SCAN": 9.19, "HISS": 8.42, "r²SCAN": 6.58}, "doubts_on_the_cross_section": "The coupling was taken at a minimum beyond the stretch over which the curves follow one orbital, so it may be another orbital's.", "direct_multiphonon_cross_section_at_300_K_cm²": {"HSE06": 2.1e-17, "DD-r²SCAN": 5.5e-16, "HISS": 1.3e-17, "r²SCAN": 4.9e-17}, "its_range_among_the_hybrids_in_decades": 1.6, "in_HSE06": {"coupling_eV_per_u½Å": 0.012, "coupling_taken_at": "B_Si–F_i(-1)", "Sommerfeld_factor_at_300_K": 1.0, "coefficient_at_300_K_cm³_per_s": 3.4e-10, "cross_section_cm²": {"150 K": 2.2e-18, "450 K": 6e-17}, "its_activation_energy_near_300_K_eV": 0.08}}, "hole_capture": {"reaction": "B_Si–F_i(-1) + h⁺ → B_Si–F_i(0)", "centre": "attractive", "energy_released_eV": {"HSE06": 3.88, "DD-r²SCAN": 5.53, "HISS": 4.66, "r²SCAN": 2.83}, "barrier_rests_on_an_extended_curve_in": "HSE06, DD-r²SCAN, HISS and r²SCAN", "barrier_on_the_curves_eV": {"HSE06": 0.0, "HISS": 0.04, "r²SCAN": 0.01}, "Marcus's_barrier_eV": {"HSE06": 0.03, "DD-r²SCAN": 0.01, "HISS": 0.01, "r²SCAN": 0.1}, "emitted_light_eV": {"HSE06": 0.31, "DD-r²SCAN": 1.39, "HISS": 0.56}, "its_width_at_0_K_eV": {"DD-r²SCAN": 0.81}, "no_cross_section": "No usable electron–phonon coupling was obtained."}, "agreement_between_methods": {"the_level_lies": {"in the gap's lower half": "HSE06 and r²SCAN", "in the gap's upper half": "DD-r²SCAN and HISS"}, "the_lower_barrier_on_the_curves_is": {"the hole's": "HSE06, HISS and r²SCAN", "the electron's": "DD-r²SCAN"}, "the_electron's_capture_is": {"not inverted": "HSE06, DD-r²SCAN, HISS and r²SCAN"}, "the_hole's_capture_is": {"inverted": "HSE06, DD-r²SCAN, HISS and r²SCAN"}, "range_of_λ_among_the_hybrids_as_percent_of_its_mean": 12}, "atoms_in_HSE06": {"orbital_that_takes_the_carrier": "By Löwdin's projections at x = 0.4 and one k-point, which can make like atoms differ, it has 50% on O5 (mostly p) and 46% on O1 (mostly p), and 0% on the half of the atoms that is furthest from the defect.", "bonds_and_near_distances_that_change_most_Å_from_0_to_-1": ["Si1–O5 2.446 → 1.853", "O5–O1 1.452 → 2.001", "Si2–O1 2.281 → 1.840", "Si2–O7 1.597 → 1.682", "Si1–F1 1.566 → 1.631", "Si1–O6 1.595 → 1.651"], "columns": "atom | place at x = 0, in Å from the defect's middle | move to x = 1, in Å | moments at x = 0 and 1, in μB | Bader charges likewise", "nearest_atoms": ["B1 | -1.14 0.84 -1.41 | 0.09 -0.03 0.00 | 0.00 0.00 | 2.45 2.46", "F1 | 1.10 0.14 -0.29 | -0.11 -0.29 0.03 | 0.00 0.00 | -0.86 -0.88", "O1 | -0.18 -0.92 1.47 | -0.35 0.39 0.04 | 0.00 0.48 | -0.87 -1.25", "O2 | -1.63 1.56 -0.37 | 0.07 0.02 -0.05 | 0.00 0.01 | -1.66 -1.66", "O3 | -0.17 1.30 -2.25 | 0.10 -0.06 0.00 | 0.00 0.00 | -1.65 -1.65", "O4 | -1.66 -0.41 -1.62 | 0.03 0.00 0.00 | 0.00 0.00 | -1.65 -1.65", "O5 | -0.40 -2.17 2.17 | 0.31 -0.21 -0.06 | 0.00 0.47 | -0.82 -1.26", "Si1 | 1.13 -1.19 0.54 | -0.39 -0.16 0.29 | 0.00 0.01 | 3.35 3.35", "Si2 | -1.86 -1.72 2.78 | 0.33 0.07 -0.21 | 0.00 0.01 | 3.34 3.35", "O6 | 0.92 -2.47 -0.39 | -0.20 -0.10 0.11 | 0.00 0.00 | -1.67 -1.67", "O7 | -2.40 -3.08 3.42 | 0.26 0.07 -0.06 | 0.00 0.00 | -1.67 -1.67"]}, "curves_in_HSE06": {"columns": "x | Q in u½Å | the cell's energy in eV above its own minimum, of B_Si–F_i(0) | of B_Si–F_i(-1). Brackets mark a point that the curve leaves out, as one charge's electrons are changing their state there or before it, and a dash one that wasn't obtained.", "points": ["-0.70 | -4.25 | 2.567 | (7.049)", "-0.51 | -3.11 | 1.392 | (5.902)", "-0.34 | -2.08 | 0.612 | (5.141)", "-0.19 | -1.16 | 0.181 | (4.721)", "0.00 | 0.00 | 0.000 | (4.506)", "0.20 | 1.22 | 0.165 | 3.765", "0.40 | 2.44 | 0.594 | 2.401", "0.60 | 3.66 | 1.247 | 1.180", "0.80 | 4.88 | 2.154 | 0.320", "1.00 | 6.10 | (3.236) | 0.000", "1.13 | 6.92 | (3.916) | 0.158", "1.26 | 7.69 | (4.466) | 0.597", "1.40 | 8.56 | – | 1.329", "1.60 | 9.75 | – | 2.733"]}, "host_crystal": {"primitive_cell_Å": ["4.9192 0.0000 0.0000", "-2.4596 4.2602 0.0000", "0.0000 0.0000 5.4160"], "supercell_matrix": [[-2, 1, 0], [-2, -3, 0], [2, 1, 2]], "nearest_image_Å": 13, "means_over_directions_in_r²SCAN": {"optical_permittivity": 2.4, "static_permittivity": 4.5, "mean_longitudinal_optical_phonon_meV": 124}, "masses_of_one_band_and_valley_in_HSE06": {"electron": {"density_of_states": 0.49, "harmonic_mean": 0.49}, "hole": {"density_of_states": 4.2, "harmonic_mean": 3.0}}}, "notes_on_the_results": {"notes_with_values_in_HSE06_unless_they_name_another_method": ["The search for starts, in HSE06 or r²SCAN, met a state well under its own lowest B_Si–F_i(0), at this charge or another, in which the host had rearranged further or another defect had formed. That state wasn't taken as a start.", "At the other charge's structure B_Si–F_i(0) has a lower electronic state than the one whose values are given: by 0.23 eV in HSE06 (net spin 0 μB), 0.72 eV in DD-r²SCAN (net spin 2 μB), 0.43 eV in HISS (net spin 2 μB) and 0.37 eV in r²SCAN (net spin 2 μB).", "In HSE06 the curves leave out one or more points at or between the minima, from where the energy or slope breaks from their trend, so barriers beyond that are less sure.", "In r²SCAN the carrier changes its orbital on the defect between the minima. The curves keep to one orbital, so barriers beyond that change are less sure.", "A level that involves a strongly relaxed state can depend on the cell. "]}, "run_times": ["HSE06 relaxation and search for lower electronic states in our DFT code, 3 runs (145 atoms): 21 to 31 s each on one H100.", "HSE06 in our DFT code: both charges' relaxations, the points of both curves, and the searches for lower electronic states (145 atoms): 155 s on one H100.", "HSE06 relaxation of the perfect supercell, and band edges in the primitive cell, in our DFT code (144 atoms): 15 s on one H200.", "HSE06 electron–phonon couplings with the band edges in our DFT code (145 atoms): 83 s on one H100.", "DD-r²SCAN in our DFT code: both charges' relaxations, the points of both curves, and the searches for lower electronic states (145 atoms): 313 s on one H100.", "DD-r²SCAN relaxation of the perfect supercell, and band edges in the primitive cell, in our DFT code (144 atoms): 16 s on one H200.", "HISS in our DFT code: both charges' relaxations, the points of both curves, and the searches for lower electronic states (145 atoms): 259 s on one H100.", "HISS relaxation of the perfect supercell, and band edges in the primitive cell, in our DFT code (144 atoms): 24 s on one H200.", "r²SCAN in our DFT code: both charges' relaxations, the points of both curves, and the searches for lower electronic states (145 atoms): 719 s on 32 vCPUs (AMD EPYC 9755).", "r²SCAN relaxation of the perfect supercell, and band edges in the primitive cell, in our DFT code (144 atoms): 10 s on 32 vCPUs (AMD EPYC)."]}